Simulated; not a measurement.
{"formula": "Pd7Pt", "space_group": "Fm-3m", "property": "magnetocrystalline anisotropy and orbital moments", "method": {"name": "r²SCAN with spin–orbit coupling, by second variation with a local stand-in for r²SCAN's exchange–correlation kernel in the spins' response", "program": "dft", "known_error": "We haven't tested its orbital moments against measurements."}, "notes": ["Orbital moments are means over a site's atoms, within atomic spheres, in second variation, and positive where parallel to the atom's spin.", "The finest k-mesh has 343 points, with 76 empty bands and a smearing of 0.1 eV.", "An element's sites are numbered as they come in the structure.", "The remaining notes are on the crystal's structure and ground state.", "The magnetic orders were compared without spin–orbit coupling, which is strong on Pt, and can change which is lowest."], "caution": "The crystal's structure or ground state is in some doubt; see the notes after the results.", "values": {"anisotropy_constant_MJ_per_m3": null, "spin_magnetisation_T": 0.37, "orbital_moments_μB": {"spins along a": {"Pd1": 0.066, "Pd2": 0.04, "Pt": 0.2}}}, "structure": {"cell": {"a": 7.833}, "sites": [["Pd", "4a", 0, 0, 0], ["Pd", "24d", 0, 0.25, 0.25], ["Pt", "4b", 0.5, 0.5, 0.5]], "relaxed_in": "r²SCAN", "starting_structure": "a calculated one from the Alexandria database"}, "ground_state": {"method": "r²SCAN", "program": "dft", "energy_above_hull_meV_per_atom": 0, "magnetic_order": "ferromagnetic"}, "notes_on_the_results": {"notes": ["Spin–orbit coupling is added to the collinear state by second variation. In r²SCAN the spin moments within atomic spheres are Pd1 0.51, Pd2 0.48, Pt 0.55 μB.", "The crystal and its order are cubic, so to second order in the coupling no direction is favoured. The fourth-order constant that is left isn't calculated. In a metal it is usually some hundredths of a MJ/m³, but can be much more where an atom has a large orbital moment.", "The remaining notes are on the crystal's structure and ground state.", "DFT often gives a metal weak moments that the real one lacks, so this one's may not be real."]}, "run_times": {"this_property": ["r²SCAN single point with force-theorem magnetic anisotropy (8 atoms, 7×7×7 k-mesh, spin-polarised): 32 s on 4 vCPUs (AMD EPYC)."]}}